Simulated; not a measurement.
{"material": "amorphous C₆₀H₄₀ at 2.618 g/cm³", "family": "covalent amorphous films", "design": {"base": "C", "second": "H", "second_percent": 40, "third": null, "third_percent": 0, "fourth": null, "fourth_percent": 0, "packing": 104}, "nominal_atomic_percent": {"C": 60.0, "H": 40.0}, "method": "Learned potentials (NEPs) cooled 6 melts of about 140 atoms (starting temperature 4000 K) at 8.8 to 35 K/ps, at the design's density. Of several coolings of each, the amorphous one of lowest energy was annealed by the learned potential PET-MAD. The amorphous ones were 6 from NEP89. r²SCAN+rVV10 then relaxed each glass's atoms at 0 K. Springs hindered gas molecules from forming while it was hot, and where there is Si they also hinder any O from bonding to C or H. The density is an input. So fast a quench leaves far more dangling bonds than a real film has, and the composition may really crystallise or unmix. VASP then calculated the cells in r²SCAN+rVV10 at one k-point, without spin. A cell counts as relaxed if no force is over 0.15 eV/Å. A learned potential proposes how the ions follow a strain or a field, and directions in which it slides are pinned. That can leave one cell's modulus a fifth too high. The moduli are Voigt's averages, an upper bound. Neighbours are counted within 0.4 Å of the sum of their covalent radii but not across four-membered rings, and their means are over the atoms other than hydrogen. The mean bond length averages each kind of bond's median, and leaves out bonds to hydrogen. The formation energy is from the elements' crystals and molecules, whose runs had their own cutoff and k-meshes, with no correction. The electrons' responses are plain r²SCAN's. The spectrum is of independent electrons on a finer mesh, with the empty bands raised by HSE06's shift. The index is at 633 nm, from ε∞ in a finite field, with that spectrum's dispersion. A defect's absorption can pull a cell's index below √ε∞.", "check_against_measurements": {"summary": "Against measurements on deposited films, at their measured densities, this method's mean error, and its root-mean-square error in a change, were: Young's modulus 15% high and 31% (9 cases, and 4 with no value); index 31% high and 76% (10 cases, and 7 with no value); dielectric constant κ 4% low and 23% (13 cases, and 1 with no value). Over amorphous materials of all sorts, they were 1% high and 2% for 50 bond lengths, and 1% high and 13% for 53 coordination numbers. The index did no better than predicting no change. No formation energy or thermal conductivity was compared.", "properties": {"Young's modulus": {"bar": "missed, with an error in a change of 31%, against a bar of 22% and 143% for predicting no change", "least_change_taken_as_resolved": "37%"}, "dielectric constant κ": {"bar": "missed, with an error in a change of 23%, against a bar of 15% and 40% for predicting no change", "least_change_taken_as_resolved": "27%"}, "mean bond length": {"bar": "missed, with an error in a change of 2.7% among films, against a bar of 2% and 22% for predicting no change", "least_change_taken_as_resolved": "4%"}, "mean coordination number": {"bar": "missed, with an error in a change of 13% (15% among films), against a bar of 10% and 69% for predicting no change", "least_change_taken_as_resolved": "17%"}}, "failed": {"refractive index": "an error in a change of 76%, against a bar of 3.5% and 18% for predicting no change"}}, "density_g_per_cm3": {"mean": 2.618, "standard_error": 0.0, "cells": 6}, "youngs_modulus_gpa": {"mean": 470.579, "standard_error": 11.294, "cells": 6}, "mean_coordination": {"mean": 3.813, "standard_error": 0.019, "cells": 6}, "mean_bond_length_angstrom": {"mean": 1.499, "standard_error": 0.004, "cells": 6}, "formation_energy_ev_per_atom": {"mean": 0.299, "standard_error": 0.009, "cells": 6}, "pressure_gpa": {"mean": 35.667, "standard_error": 1.286, "cells": 6}, "reuss_lower_bound_on_youngs_modulus_gpa": 453.557, "neighbours": {"C": {"C": {"number": 3.147, "median_distance_angstrom": 1.499}, "H": {"number": 0.667, "median_distance_angstrom": 1.074}}, "H": {"C": {"number": 1.0, "median_distance_angstrom": 1.074}}}, "notes_on_the_results": {"remarks": ["Cell 1 gave no response to a field. Its gap in r²SCAN is under 0.25 eV, which is too narrow for a finite field.", "Cell 2 gave no response to a field. Its ε∞ was very uneven or far too large, as a level in the gap can make it, and is left out.", "Cell 3 gave no response to a field. Its gap in r²SCAN is under 0.25 eV, which is too narrow for a finite field.", "Cell 4 gave no response to a field. Its gap in r²SCAN is under 0.25 eV, which is too narrow for a finite field.", "HSE06's highest filled and lowest empty levels at Γ, which may be a defect's, lie 0.50, 0.36, 0.55, 0.48 eV apart in the cells. It puts the six levels on each side of the gap 0.82 eV further apart, on average, than r²SCAN does."]}, "run_times": ["melt and quenches on learned NEPs in LAMMPS, and an anneal on PET-MAD-S 1.6, 6 runs (140 atoms): 12,136 to 15,176 s each on 4 vCPUs (AMD EPYC).", "r²SCAN+rVV10 relaxation in VASP, 6 runs (140 atoms): 309 to 4,183 s each on 16 vCPUs (AMD EPYC, Intel Xeon).", "r²SCAN response to a field in VASP, with no result, 3 runs: 137 to 288 s each on 16 vCPUs (AMD EPYC, Intel Xeon).", "r²SCAN+rVV10 elastic constants in VASP, 6 runs (140 atoms): 730 to 2,597 s each on 16 vCPUs (AMD EPYC, Intel Xeon).", "HSE06 levels in VASP, 4 runs (140 atoms): 190 to 527 s each on 16 vCPUs (AMD EPYC, Intel Xeon).", "r²SCAN optical spectrum in VASP, 4 runs (140 atoms): 369 to 1,214 s each on 16 vCPUs (AMD EPYC).", "r²SCAN response to a field in VASP (140 atoms): 1,086 s on 16 vCPUs (AMD EPYC).", "r²SCAN+rVV10 force constants in VASP (140 atoms): 449 s on 16 vCPUs (Intel Xeon)."]}